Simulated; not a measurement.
{"formula": "CoNiAl2", "space_group": "P4/mmm", "property": "optical response and colour of a metal", "method": {"name": "r²SCAN", "program": "dft", "known_error": "In our tests on 21 metals, its reflectance near 633 nm missed the measured one by 4 percentage points in the median, but by 19 to 28 in copper, TiN and AuAl₂, and in an earlier test by 38 in VN."}, "notes": ["The spectrum is that of independent particles, without local fields or spin–orbit coupling. The free electrons' damping isn't calculated, but taken as 0.1 eV. The transitions between bands are smeared by 0.1 eV, and their lifetimes, which would smooth peaks and dips, are left out.", "A reflectance is a flat surface's at normal incidence, and the colour is that of its mirror reflection in daylight. They and ε are means over polarisations. The film is free-standing and has that mean ε, and the sunlight is AM1.5G. The sphere is far smaller than the wavelength, and a value for a range is a mean over photon energy. The dip is the lowest clear local minimum from 390 to 750 nm, and its place is only rough.", "These are the figures of the magnetic order that is given, and can change much with that order. The plasma energy and colour can be far off if the moments are false.", "The lowest plasmon is taken as the first energy at which ε₁ rises through zero with an ε₂ under 2, or under 5 if that zero is sharp. The strongest peak of energy loss can lie far higher. Over 8 eV ε₁ often grazes zero, so the plasmon can be many eV wide, and another zero could have counted. Its energy hasn't been tested against measurement.", "The remaining notes are on the crystal's structure and ground state.", "r²SCAN can give a metal moments that are too large, or that the real one lacks, and can choose the wrong order."], "structure": {"cell": {"a": 2.869, "c": 5.641}, "sites": [["Co", "1a", 0, 0, 0], ["Ni", "1b", 0, 0, 0.5], ["Al", "2h", 0.5, 0.5, 0.2446]], "relaxed_in": "r²SCAN", "starting_structure": "a calculated one from the Materials Project"}, "values": {"unscreened_plasma_energy_of_free_electrons_eV": 6.15, "least_unscreened_plasma_energy_over_polarisations_eV": 5.6, "polarisation_of_plasmon_and_onset": "across c", "lowest_plasmon_eV": 18.4, "interband_onset_eV": null, "reflectance_percent": {"450 nm": 38, "550 nm": 36, "633 nm": 44, "650 nm": 44}, "permittivity_at_633_nm": {"ε1": -0.54, "ε2": 10}, "dip_in_reflectance": {"wavelength_nm": 520, "reflectance_percent": 35}, "interband_ε2": {"0.5 eV": 16, "0.75 eV": 11, "1 eV": 9.5, "1.25 eV": 9.3, "1.5 eV": 9.2, "2 eV": 9.6, "3 eV": 11, "5 eV": 9.3}, "plasmonic_quality_−ε1/ε2_at_633_nm": 0.05, "colour_CIELAB": {"L*": 68, "a*": 7, "b*": 0, "C*": 7}, "sunlight_absorbed_by_an_opaque_piece_percent": 44, "daylight_through_a_10_nm_film_percent": 44, "width_of_hyperbolic_range_eV": 0.0, "absorption_of_a_small_sphere_in_water_um2_per_um3": {"400 to 700 nm": 20, "700 to 1350 nm": 9.9}, "mean_interband_ε2_from_800_to_2500_nm": 10}, "ground_state": {"method": "r²SCAN", "program": "dft", "energy_above_hull_meV_per_atom": 0, "magnetic_order": "ferromagnetic"}, "notes_on_the_results": {"notes": ["The DFT code found the electrons' ground state again for the spectrum, with its own PAW datasets, at the structure that an earlier build had relaxed. The spectrum's ε₁ includes, at each photon energy, the part from the empty bands above those that are summed, and from the atoms' cores where their datasets allow that.", "The free electrons' plasma energy is 6.15 eV (6.4 across c and 5.6 along c). The plasmon is given for light polarised across c, where the crystal conducts best. That polarisation's ε₁ first rises through zero at 2.11 eV, but with an ε₂ of 8.7 that is too damped to count as a plasmon. The lowest zero that is sharp, or has little loss, is the plasmon at 18.40 eV.", "Up to 8 eV, the mean ε₂ of the transitions between bands has local peaks of 11 at 3.0 eV, 14 at 4.6 eV and 11 at 6.4 eV. For light polarised across c, the ε₂ of the transitions between bands is already over 1 at 0.3 eV, the lowest energy that is looked at, so no onset is given. A clear window, in which it stays under 1 just above the plasmon, is looked for only where the plasmon lies under 5 eV.", "At 633 nm, by axis, ε is −0.93 + 9.9i across c and 0.26 + 11i along c.", "Between 0.5 and 5 eV, a small sphere of it in water absorbs with its most prominent peak at 3.48 eV, where its cross-section for each volume is 37 μm² per μm³ and ε is 0.88 + 7.2i for the polarisation that absorbs most. The sphere's plasmon needs ε₁ near −3.5 and a small ε₂.", "From 1.86 eV to 2.10 eV, ε₁ is negative for one polarisation and positive for another, and that is the widest of several such stretches. But to count as hyperbolic it has to be larger in size than ε₂ in both, and no such range is 0.05 eV wide. Within that stretch it comes nearest at 2.06 eV, where ε is −0.52 + 9.1i across c and 0.50 + 10i along c."]}, "run_times": {"this_property": ["r²SCAN single point with independent-particle optics (4 atoms, 4,608 k-points, 27 empty bands, k·p interpolation between 2,304 of the k-points, spin-polarised): 33 s on 16 vCPUs (Intel Xeon)."]}}